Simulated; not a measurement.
{"defect": "a vacancy of O", "place": "4.4 Å into the amorphous SiO₂ from interface 2, relaxed Si₀.₂₅Ge₀.₇₅(001) under SiO₂", "stack": "SiO₂ on relaxed Si₀.₂₅Ge₀.₇₅(001)", "series": ["the O vacancy in a stack of SiO₂ on relaxed Si₀.₂₅Ge₀.₇₅(001), by its depth at interface 2, relaxed Si₀.₂₅Ge₀.₇₅(001) under SiO₂"], "model": "The clean cell has 212 atoms and is 11.2 × 11.2 Å in the plane. It repeats 18 Å of Si₀.₂₅Ge₀.₇₅ and 12 Å of amorphous SiO₂, with no vacuum. In the plane the Si₀.₂₅Ge₀.₇₅ has r²SCAN's lattice constant (a = 5.611 Å). The alloy is ordered, but its atoms that bond to the film's anions are all Si, and those that bear H are Ge. Its band edges are those of a 16-atom cell of another order, which in r²SCAN lay within 0.06 eV (about 10% of the gap) of the mean of six random 64-atom ones. The film is one small, fully bonded network of about 2.2 g/cm³, which stands in for the glass. The channel's atoms with one, two and three bonds to O number 5, 2 and 1 at interface 1, and 4, 3 and 2 at interface 2. The cell has the bonds of a model of SiO₂ on relaxed Si₀.₅Ge₀.₅(001). That is one of 48 networks that were annealed by switching bonds under a model of springs, with four H atoms on chosen sorts of site. The learned potential PET-MAD relaxed the lowest, and r²SCAN chose among eight for a low energy, a clean gap, a small field in the channel and a usual density. The cell was aged until 47 anneals and pushes with PET-MAD proposed nothing that r²SCAN put 0.01 eV lower. r²SCAN then relaxed its atoms and its period. A real interface has many local structures, and this is only one. The alloy's order has two planes of pure Ge and two of half Ge in turn, which a trend with depth will follow.", "method": "Plane-wave PAW DFT in our DFT code, with waves that fade out about a cutoff of 510 eV and end at 561, the one k-point (¼, ¼, ¼) and 0.01 eV of Gaussian smearing. The meta-GGA r²SCAN and the screened hybrid HSE06 each relaxed all the atoms, at a fixed lattice. The learned potential PET-MAD, which knows no charge, relaxed 48 starts near this site and proposed 13 forms. Rough neutral single points, and then the relaxed states' orbitals, suggested which charges could be stable with the Fermi level between about -1.6 and 2.5 eV on HSE06's scale below. No charge past ±4 was tried, nor past ±2 in a cell that differs from the clean one only by an O atom or an added H. r²SCAN relaxed the likeliest forms, and some that were built by rule, with the charge +2, +1 or 0. In each charge that it held, it also relaxed any new form among the lowest two that another learned potential found from those forms and 32 or more distortions. That search had two rounds, whose starts and forms are counted together, repeats included. The second had more and other distortions, and handed up to twice as many forms to r²SCAN. HSE06 relaxed the lowest of them and further starts, with the charge 0. Each charge's lowest state was then solved again, in every functional, with a free spin and a search for lower electronic states. A charge counts only if it stays at the defect. Its periodic images are removed by this study's own solution of Komsa and Pasquarello's model, with a Gaussian charge and a fitted dipole between layers of calculated permittivity, lined up at the far atoms. As a check, HSE06 relaxed each state again in a cell of twice the area, without that search. A layer's band edges are calculated apart, in the same functional on a k-mesh, and lined up by the potential at its inner atoms. They are the bulk material's, and lack a thin layer's confinement, though a monolayer's are those of the lone sheet. A crystal's have r²SCAN's shift from spin–orbit coupling, which nothing else has, and a glass's lie in the tails of its bands. No energy has vibrations or temperature.", "known_errors": "Against 10 measured levels of dangling bonds at Si and SiC under SiO₂, HSE06 was 0.58 eV off on average (28% of the gap). That failed our check, as it did no better between like cases than predicting no change. On Si its +1/0 levels were on average 0.31 eV too low (28%), and its 0/−1 levels 0.13 eV too high (12%). On SiC those of a C adatom over a second-layer C, which may not be the measured centre, were 2.01 eV too high (62%). Against 46 measured levels of main-group defects in bulk crystals, placed in the middle of such stacks' channels, HSE06 gave a value for 43, and was 0.13 eV off on average (7% of the gap). That missed our marks, but beat predicting no change between like cases. Against 24 measured levels of transition metals placed likewise, HSE06 was 0.18 eV off on average (13% of the gap). That passed our check. Against 9 measured levels in insulators, which are less surely assigned, HSE06 gave a value for 7, and was 0.54 eV off on average (8% of the insulator's calculated gap), mostly too low. That missed our marks, but beat predicting no change between like cases. Against 36 measured valence offsets at insulators, HSE06 was 0.73 eV off on average (36% of their size), mostly too low. That missed our marks, but beat predicting no change between like cases. HSE06's isotropic hyperfine couplings were a median of 22% from 9 measured ones. That missed our marks, but beat predicting no change between like cases. This stack's HSE06 barrier for electrons from Si₀.₂₅Ge₀.₇₅ into amorphous SiO₂, as a mean over its interfaces, is 0.81 eV (26%) under one laboratory's measurement. A 4×4 k-mesh moved r²SCAN's formation energies of seven defects by up to 0.03 eV (about 1%) in a stack on Si that is 12 Å wide, and a Si vacancy's by 0.18 eV (about 5%) in one of 11 Å. The search for forms had one round unless the method says two, and it can miss a lower one, above all in a glass. After one round, a harder search put some charge over 0.1 eV lower in r²SCAN in 18 of 70 random defects, by 0.55 eV on average (19% of those formation energies) and up to 1.3. After two, a third round did so in 8 of 50 others, by 0.47 eV on average (23% of those formation energies) and up to 1.0. A state with fewer than two unpaired electrons had our DFT code's light search for lower electronic states, and its standard one lowered none of 180 such states. In 139 defects, VASP's r²SCAN levels on the same structures differed by 0.02 eV on average (0.8% of the first layer's HSE06 gap).", "notes": ["Other charges were tried only in r²SCAN, which gave none that HSE06 took up. This cell can't show a shallow level.", "The defect may have further levels in its own layer's wider gap, since a charge whose orbital lies in the bands of Si₀.₂₅Ge₀.₇₅ can't be kept on it here."], "conventions": "Edges, levels and orbitals count from each functional's own valence edge of Si₀.₂₅Ge₀.₇₅, where that layer comes nearest to the defect. A formation energy has the Fermi level there, and exchanges atoms with O₂ molecules. Atoms keep their numbers in the clean stack. The near atoms' places count from the defect's centre, with z across the layers. Each is at its periodic image nearest that, so a bond may cross the cell's edge. An IAO charge is an atom's charge in our DFT code's intrinsic atomic orbitals.", "the_site_in_the_clean_stack_in_HSE06": {"atoms": [{"atom": "O173", "bonds_angstrom": ["Si 1.621", "Si 1.622"], "bond_angles_degrees": [122.7], "iao_charge": -0.93}], "distances_between_its_neighbours_angstrom": [2.85]}, "band_edges_eV": {"HSE06": {"Si₀.₂₅Ge₀.₇₅": {"valence": 0.0, "conduction": 0.83}, "amorphous SiO₂": {"valence": -4.38, "conduction": 3.09}}, "HISS": {"Si₀.₂₅Ge₀.₇₅": {"valence": 0.0, "conduction": 1.11}, "amorphous SiO₂": {"valence": -4.93, "conduction": 3.61}}, "TASK": {"Si₀.₂₅Ge₀.₇₅": {"valence": 0.0, "conduction": 0.82}, "amorphous SiO₂": {"valence": -4.14, "conduction": 4.36}}, "r²SCAN": {"Si₀.₂₅Ge₀.₇₅": {"valence": 0.0, "conduction": 0.48}, "amorphous SiO₂": {"valence": -3.75, "conduction": 2.61}}, "G₀W₀ from HSE06, in the bulk crystal, on HSE06's scale, with no like correction to the defect's levels": {"known_error": "G₀W₀'s edges aren't shown to be better than the hybrids'. It has no vertex terms or vibrations, its gap of Si is 1.41 eV, or 26% over the 1.12 measured at room temperature, and a start from r²SCAN made seven crystals' gaps 6 to 15% narrower.", "Si₀.₂₅Ge₀.₇₅": {"valence": -0.53, "conduction": 0.48}}}, "lowest held charges as the Fermi level rises through the gap of Si₀.₂₅Ge₀.₇₅": {"HSE06": ["0"], "HISS": ["0"], "TASK": ["0"], "r²SCAN": ["0"]}, "charge_states": [{"charge": "0", "formation_energy_eV": {"HSE06": 5.21, "HISS": 5.63, "r²SCAN": 5.41}, "in_HSE06": {"net_spin_moment_mu_B": 0, "atoms": [{"atom": "Si116", "bonds_angstrom": {"O152": 1.6, "O147": 1.621, "O170": 1.643, "Si122": 2.358}, "bond_angles_degrees": [95.1, 105.7, 108.1, 110.8, 113.9, 122.5], "iao_charge": 1.4, "iao_charge_in_the_clean_stack": 1.85}, {"atom": "Si122", "bonds_angstrom": {"O145": 1.613, "O177": 1.624, "O200": 1.639, "Si116": 2.358}, "bond_angles_degrees": [93.9, 102.8, 106.8, 109.5, 111.8, 129.8], "iao_charge": 1.39, "iao_charge_in_the_clean_stack": 1.84}], "distances_across_the_defect_angstrom": {"Si116–Si122": 2.36}, "new_bonds_angstrom": {"Si116–Si122": 2.36}, "largest_move_of_a_host_atom_angstrom": {"within 5 Å": 0.76, "beyond": 0.32}, "included_correction_for_periodic_images_eV": 0.0, "near_atoms_angstrom": {"Si116": [-1.36, 0.06, -0.03], "Si122": [0.59, 0.25, 1.27], "O152": [-1.43, -0.84, -1.36], "O177": [2.09, -0.32, 1.0], "O145": [0.62, 1.82, 1.65], "O147": [-2.04, 1.48, -0.42], "O200": [-0.02, -0.6, 2.53], "O170": [-2.24, -0.7, 1.14], "Si136": [-1.58, -1.1, 2.56], "O181": [2.47, 1.13, -2.32], "Si129": [-2.05, -1.63, -2.6], "Si142": [-2.49, 2.33, -1.71], "Si118": [3.72, -0.22, 1.04], "O146": [2.57, 2.88, -0.43], "O198": [0.34, 0.71, -3.93], "O205": [-1.96, 1.66, -3.09], "Si121": [0.51, 3.3, 2.26]}}, "change of HSE06's formation energy in a cell of twice the area, eV": -0.01, "higher_forms_without_the_electronic_search": {"r²SCAN": [{"eV_higher": 2.4, "net_spin_moment_mu_B": 0, "new_bonds_angstrom": {"Si122–O170": 1.71}}, {"eV_higher": 3.97, "net_spin_moment_mu_B": 0}]}}], "to_add_to_HSE06's_formation_energies_eV": {"with O from amorphous SiO₂ that is in equilibrium with the element Si": -4.29}, "charges_tried_and_not_held": {"r²SCAN": {"+2": "a hole lay in the stack's own filled states, wholly or in part"}}, "agreement_of_the_functionals": {"formation_energies_of_one_sign": "1 of 1"}, "run_times": ["r²SCAN relaxation in our DFT code (212 atoms): 55 s on 16 vCPUs (AMD EPYC).", "search of the defect's forms with the learned potential PET-MAD, 2 runs (211 atoms): 159 to 247 s each on 16 vCPUs (Intel Xeon).", "r²SCAN single point with a search for lower states in our DFT code (212 atoms): 140 s on 16 vCPUs (AMD EPYC).", "r²SCAN rough single points on the proposed forms in our DFT code, 3 runs (211 atoms): 60 to 208 s each on 16 vCPUs (AMD EPYC, AMD EPYC 9755, Intel Xeon).", "r²SCAN relaxation in our DFT code, 14 runs (211 to 212 atoms): 12 to 26 s each on one H100.", "relaxations with a learned potential, and not DFT, 4 runs (211 atoms): 5 to 13 s each on one shared H100.", "r²SCAN single point with a search for lower states in our DFT code, 4 runs (211 atoms): 16 to 33 s each on one H100.", "HSE06 relaxation in our DFT code (212 atoms): 328 s on 16 vCPUs (AMD EPYC).", "HSE06 single point with a search for lower states in our DFT code (212 atoms): 38 s on one H200.", "HSE06 relaxation in our DFT code, 2 runs (211 to 423 atoms): 16 to 61 s each on one H100.", "HSE06 single point with a search for lower states in our DFT code (211 atoms): 38 s on one H100.", "HISS single point with a search for lower states in our DFT code, 2 runs (211 to 212 atoms): 60 to 64 s each on one H100.", "TASK single point with a search for lower states in our DFT code (211 atoms): 15 s on one H100.", "TASK single point with a search for lower states in our DFT code (212 atoms): 139 s on 16 vCPUs (AMD EPYC).", "HSE06 relaxation in our DFT code (424 atoms): 44 s on one H200."]}